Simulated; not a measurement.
{"formula": "NiPd6In5", "space_group": "Immm", "property": "electric field gradients and quadrupole couplings", "method": {"name": "r²SCAN", "program": "our DFT code", "known_error": "In our tests on 74 crystals, none a known magnet or with a U, 83 quadrupole couplings lay typically 10% from the measured ones, but small ones can be far off, and in four salts with nearly degenerate d orbitals Fe's Mössbauer splittings were mostly 1.6 to 3 times too large."}, "notes": ["The gradients are for atoms at rest. Vzz is the tensor's principal value of largest size. A coupling is the size of eQVzz/h, for the isotope's tabulated quadrupole moment Q (Stone, IAEA, INDC(NDS)-0833, 2021). A site's number counts its element's sites in the structure's order.", "Spin–orbit coupling is left out, which can move the gradients at and beside In. In our tests it moved some heavy elements' by next to nothing, and Bi's in Bi₂Se₃ by over half.", "The gradient at Ni is less sure than the known error says. In our repeats of gradients over 0.3 × 10²¹ V/m² that passed our other checks, our DFT code's and VASP's sizes differed by over a quarter at 17 of 48 sites of Ni and 12 of 44 of Ir, against 4% of all others.", "The gradients are those of the magnetic state, whose order, uneven filling of the orbitals or slight distortion can give a site a gradient or an asymmetry that the structure's symmetry forbids. Where it makes a site's atoms differ, the largest is given. An NQR line leaves out the hyperfine field of that order, which would split it.", "The remaining notes are on the crystal's structure and ground state.", "r²SCAN can give a metal moments that are too large, or that the real one lacks, and can choose the wrong order."], "caution": "Some of these results are doubtful; see the notes after them.", "values": {"sites": {"Ni": {"Vzz_1e21_V_per_m2": -3.81, "asymmetry": 0.58, "isotope": "61Ni", "quadrupole_coupling_size_MHz": 14.9, "highest_NQR_line_MHz": 7.88}, "Pd1": {"Vzz_1e21_V_per_m2": -2.26, "asymmetry": 0.24, "isotope": "105Pd", "quadrupole_coupling_size_MHz": 36.1, "highest_NQR_line_MHz": 10.7}, "Pd2": {"Vzz_1e21_V_per_m2": -1.94, "asymmetry": 0.21, "isotope": "105Pd", "quadrupole_coupling_size_MHz": 30.9, "highest_NQR_line_MHz": 9.2}, "In1": {"Vzz_1e21_V_per_m2": -3.66, "asymmetry": 0.32, "Vzz_axis": "along b", "isotope": "115In", "quadrupole_coupling_size_MHz": 68.4, "highest_NQR_line_MHz": 11.3}, "In2": {"Vzz_1e21_V_per_m2": -0.3, "asymmetry": 0.44, "Vzz_axis": "along c", "isotope": "115In", "quadrupole_coupling_size_MHz": 5.55, "highest_NQR_line_MHz": 0.91}, "In3": {"Vzz_1e21_V_per_m2": -2.38, "asymmetry": 0.04, "Vzz_axis": "along a", "isotope": "115In", "quadrupole_coupling_size_MHz": 44.4, "highest_NQR_line_MHz": 7.39}}}, "structure": {"cell": {"a": 4.515, "b": 6.523, "c": 13.593}, "sites": [["Ni", "2a", 0, 0, 0], ["Pd", "4h", 0, 0.251, 0.5], ["Pd", "8l", 0, 0.2453, 0.1632], ["In", "2d", 0.5, 0, 0.5], ["In", "4i", 0, 0, 0.332], ["In", "4j", 0.5, 0, 0.1601]], "relaxed_in": "r²SCAN", "starting_structure": "a calculated one from the Alexandria database"}, "ground_state": {"method": "r²SCAN", "program": "our DFT code", "energy_above_hull_meV_per_atom": 67, "magnetic_order": "antiferromagnetic"}, "notes_on_the_results": {"notes": ["At In2, a coarser mesh of k-points changes the gradient by 18%.", "By Löwdin's projections, In1's p orbital along the axis of Vzz holds 0.84 electrons, and the two across it 0.70 each on average; In2's p orbital along the axis of Vzz holds 0.72 electrons, and the two across it 0.72 each on average; In3's p orbital along the axis of Vzz holds 0.77 electrons, and the two across it 0.73 each on average. These counts move charge from anions to cations, so they compare only between sites with like neighbours, and to about 0.03 electron. In our tests an imbalance of under 0.2 electron followed the gradient poorly.", "The gradient at Pd1 and Pd2 is what is left of large parts that cancel. In our repeats of gradients over 0.3 × 10²¹ V/m² that passed our other checks, our DFT code's and VASP's sizes differed by over a quarter at 3 of 36 sites of Pd and 12 of 55 of Pt.", "At Ni, Pd1 and Pd2, a coarser mesh of k-points may change the gradient by up to a quarter, or by 0.04 × 10²¹ V/m² where it is small."]}, "run_times": {"this_property": ["Our DFT code, r²SCAN single point with electric field gradients, 2 runs (24 atoms, spin-polarised): 1.8 min (240 k-points) and 2.3 min (480 k-points) on 16 vCPUs (AMD EPYC).", "Our DFT code, r²SCAN single point (24 atoms, 240 k-points, spin-polarised): 5.0 min on 16 vCPUs (Intel Xeon).", "Together these used 2.4 vCPU-hours."]}}